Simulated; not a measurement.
{"formula": "Zr3Zn3N", "space_group": "Fd-3m", "property": "Bader charges", "method": {"name": "r²SCAN, with Bader's analysis of the density", "program": "our DFT code", "known_error": "In our tests on over 100 crystals, our DFT code's and VASP's mean charges of an element differed by 0.01 e in the median, and by about 0.3 e at most, in perchlorates, where our DFT code's match a calculation with all the electrons."}, "notes": ["Sites are numbered by element in the order of the structure's list, and are given only where an element's atoms differ by 0.05 e or more.", "A Bader charge is not an oxidation state: in a salt it's usually smaller, and in an alloy it also counts how the atoms share the space.", "Our own script averages the atoms' charges, and gives any maximum of the density on a bond between two like atoms of a non-metal or metalloid to those atoms.", "Electrons between the atoms, as in an electride, count as an atom's unless the density has a maximum there."], "structure": {"origin_choice": 2, "cell": {"a": 12.082}, "sites": [["Zr", "48f", 0.4376, 0.125, 0.125], ["Zn", "16c", 0, 0, 0], ["Zn", "32e", 0.2051, 0.2051, 0.2051], ["N", "16d", 0.5, 0.5, 0.5]], "relaxed_in": "r²SCAN", "starting_structure": "a calculated one from the Materials Project"}, "values": {"mean_charges_e": {"Zr": 1.35, "Zn": -0.7, "N": -1.96}, "charges_of_unlike_sites_e": {"Zn1": -0.62, "Zn2": -0.74}, "mean_basin_volumes_Å3": {"Zr": 15.4, "Zn": 17.3, "N": 12.2}}, "ground_state": {"method": "r²SCAN", "program": "our DFT code", "energy_above_hull_meV_per_atom": 0, "magnetic_order": "none"}, "run_times": {"this_property": ["Our DFT code, r²SCAN single point with Bader charges (28 atoms, 6×6×6 k-mesh): 12 s on 16 vCPUs (AMD EPYC)."]}}